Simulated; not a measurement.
{"formula": "Bi3ScTi3O12", "space_group": "Pc", "property": "relaxed structure and formation energy", "method": {"name": "r²SCAN", "program": "dft", "known_error": "On oxides and halides in our tests, it missed measured formation enthalpies by 0.07 eV per atom and volumes by 1% on average. Its competing phases and elements may have used any of our builds. Put on one zero, their energies agreed within 0.13 meV per atom in nine of ten, but about one magnetic run in fifty ended in another state."}, "notes": ["A learned potential took the relaxation's first steps, and DFT finished it. No distortion of lower symmetry was looked for, except any that an order of spins or orbitals brings, so the crystal may be unstable against one.", "The values with spin–orbit coupling rest on a further run, with no atom moved. All the others leave it out. In our tests on four compounds of Pb, formation energies lay 0.12 eV per atom below measured enthalpies on average without the coupling, and 0.03 below with it.", "The hull is built from a list of measured and predicted phases of these elements, in the same method. Most of those were relaxed by a learned potential and then loosely by DFT, which in a few left the potential's cell as it was.", "In our tests the cohesive energies of 22 transition metals missed by 0.4 eV per atom on average, and a compound carries its elements' errors in proportion.", "Without spin–orbit coupling, which lowers free atoms of Tl, Pb, Bi and Po, the cohesive energy is too high.", "A label such as Bi1 counts that element's sites, in the structure's order.", "Our list of phases has no other structure of this formula, so none was compared."], "structure": {"cell": {"a": 16.741, "b": 5.274, "c": 5.402, "beta": 98.08}, "sites": [["Bi", "2a", 0, 0.2319, 0], ["Bi", "2a", 0.1568, 0.2664, 0.5641], ["Bi", "2a", 0.4557, 0.252, 0.7017], ["Sc", "2a", 0.7243, 0.2527, 0.8645], ["Ti", "2a", 0.3254, 0.2511, 0.0946], ["Ti", "2a", 0.5934, 0.2506, 0.224], ["Ti", "2a", 0.8322, 0.257, 0.3633], ["O", "2a", 0.0785, 0.0067, 0.765], ["O", "2a", 0.0809, 0.4937, 0.2697], ["O", "2a", 0.2207, 0.2968, 0.0505], ["O", "2a", 0.3409, 0.0486, 0.7925], ["O", "2a", 0.363, 0.4681, 0.3797], ["O", "2a", 0.4785, 0.1642, 0.1183], ["O", "2a", 0.5678, 0.4573, 0.4683], ["O", "2a", 0.62, 0.0557, 0.8953], ["O", "2a", 0.7046, 0.3754, 0.2333], ["O", "2a", 0.788, 0.0472, 0.6144], ["O", "2a", 0.835, 0.4324, 0.0331], ["O", "2a", 0.9361, 0.1754, 0.4073]], "relaxed_in": "r²SCAN", "before_relaxation": {"source": "a guess, made by putting other elements into another crystal's structure, and relaxing or resizing it with learned potentials", "space_group": "Pc", "cell": {"a": 16.715, "b": 5.275, "c": 5.42, "beta": 98.23}, "sites": [["Bi", "2a", 0, 0.232, 0], ["Bi", "2a", 0.1575, 0.2664, 0.5677], ["Bi", "2a", 0.457, 0.2546, 0.6941], ["Sc", "2a", 0.7247, 0.2533, 0.861], ["Ti", "2a", 0.3267, 0.2504, 0.0861], ["Ti", "2a", 0.5928, 0.2493, 0.2159], ["Ti", "2a", 0.8317, 0.2575, 0.3601], ["O", "2a", 0.0787, 0.0062, 0.7653], ["O", "2a", 0.081, 0.494, 0.2701], ["O", "2a", 0.2219, 0.3001, 0.0412], ["O", "2a", 0.3417, 0.0475, 0.7848], ["O", "2a", 0.3651, 0.4683, 0.3711], ["O", "2a", 0.4791, 0.1627, 0.1091], ["O", "2a", 0.5664, 0.4575, 0.4574], ["O", "2a", 0.6194, 0.0583, 0.8834], ["O", "2a", 0.7048, 0.3762, 0.2273], ["O", "2a", 0.7878, 0.0482, 0.6091], ["O", "2a", 0.8359, 0.4322, 0.029], ["O", "2a", 0.9355, 0.1741, 0.4041]]}}, "values": {"formation_energy_eV_per_atom": -2.612, "energy_above_hull_meV_per_atom": 8, "cohesive_energy_eV_per_atom": 5.72, "band_gap_eV": 2.74, "gap_is_direct": false, "least_direct_gap_eV": 2.78, "density_g_per_cm3": 7.09, "volume_Å3_per_atom": 12.43, "magnetic_order": "none", "formation_energy_with_spin_orbit_eV_per_atom": -2.535, "band_gap_with_spin_orbit_eV": 2.69, "least_direct_gap_with_spin_orbit_eV": 2.73, "dimensions_of_bonding": 3, "is_polar": true, "nearest_neighbours_Å": {"Ti–O": 1.75, "Sc–O": 2.06, "Bi–O": 2.2}, "neighbours": {"Bi1": "7 O (6 at 2.20 to 2.60 and 1 at 2.99 Å) [2 more O at 3.24 to 3.32 Å]", "Bi2": "6 O at 2.20 to 2.70 Å [2 more O at 3.11 to 3.16 Å]", "Bi3": "8 O at 2.28 to 2.99 Å [2 more O at 3.14 to 3.15 Å]", "Sc": "6 O at 2.06 to 2.25 Å [ScO₆ octahedron, angles 73 to 114°]", "Ti1": "6 O (5 at 1.75 to 2.04 and 1 at 2.59 Å) [TiO₆ octahedron, uneven bonds, angles 73 to 104°]", "Ti2": "6 O at 1.81 to 2.15 Å [TiO₆ octahedron, uneven bonds, angles 82 to 103°]", "Ti3": "6 O at 1.77 to 2.24 Å [TiO₆ octahedron, uneven bonds, angles 75 to 103°]", "O1 and O2": "4 Bi at 2.20 to 2.44 Å", "O3 and O12": "1 Ti at 1.75 to 1.77 Å and 2 Bi at 2.42 to 2.70 Å", "O4": "2 Ti at 1.91 and 2.00 Å (151° apart) and 1 Bi at 2.31 Å", "O5": "2 Ti at 1.95 and 2.04 Å (142° apart) and 2 Bi at 2.43 and 2.44 Å", "O6": "2 Ti at 1.98 and 2.59 Å and 2 Bi at 2.28 Å", "O7": "2 Ti at 1.81 and 2.07 Å (152° apart) and 2 Bi at 2.64 and 2.68 Å", "O8": "2 Ti at 1.88 and 2.15 Å, 1 Sc at 2.06 Å and 1 Bi at 2.99 Å", "O9": "2 Ti at 1.97 and 2.24 Å and 2 Sc at 2.10 and 2.16 Å", "O10": "2 Ti at 1.97 and 2.16 Å and 2 Sc at 2.13 and 2.25 Å", "O11": "2 Ti at 1.87 and 2.02 Å, 1 Sc at 2.17 Å and 1 Bi at 2.99 Å"}, "shortest_distances_of_other_pairs_Å": {"Sc–Ti": 3.03, "Bi–Ti": 3.25, "Bi–Bi": 3.64, "Ti–Ti": 3.72, "Sc–Sc": 3.76}, "lowest_mixture_of_other_formulas": [{"formula": "Bi4Ti3O12", "space_group": "Aea2", "share_of_atoms": 0.7, "formation_energy_eV_per_atom": -2.29, "structure_is_from": "the Materials Project"}, {"formula": "Sc2TiO5", "space_group": "Cmc2_1", "share_of_atoms": 0.21, "formation_energy_eV_per_atom": -3.663, "structure_is_from": "the Materials Project"}, {"formula": "Bi2Ti4O11", "space_group": "C2/c", "share_of_atoms": 0.089, "formation_energy_eV_per_atom": -2.752, "structure_is_from": "the Materials Project"}], "energy_above_that_mixture_meV_per_atom": 8}, "notes_on_the_results": {"notes": ["Through its 7 O, Bi1 shares edges with 6 Bi and 1 Ti, and corners with 2 Bi, 1 Sc and 2 Ti. Through its 6 O, Bi2 shares edges with 6 Bi, and corners with 2 Bi (Bi–O–Bi 113°) and 2 Ti. Through its 8 O, Bi3 shares faces with 2 Ti, edges with 2 Bi and 4 Ti, and corners with 2 Bi, 1 Sc and 2 Ti. Through its 6 O, Sc shares a face with 1 Ti, edges with 3 Ti, and corners with 2 Bi, 4 Sc (Sc–O–Sc 120 to 124°) and 3 Ti. Through its 6 O, Ti1 shares a face with 1 Bi, edges with 2 Bi, and corners with 3 Bi and 5 Ti (Ti–O–Ti 142 to 153°). Through its 6 O, Ti2 shares a face with 1 Bi, edges with 2 Bi and 1 Sc, and corners with 1 Bi, 2 Sc and 6 Ti (Ti–O–Ti 139 to 153°). Through its 6 O, Ti3 shares a face with 1 Sc, edges with 1 Bi and 2 Sc, and corners with 2 Bi, 1 Sc and 5 Ti (Ti–O–Ti 136 to 146°).", "The formation energy is relative to rhombohedral Bi, hcp Sc (ferromagnetic in r²SCAN, unlike the real metal; the moments lower that metal by about 40 meV per Sc atom), ω-Ti (lower in r²SCAN than its usual form) and O₂ molecules.", "The relaxed crystal is itself among the listed phases, one built by analogy with a form of LaBi₃Ti₃O₁₂.", "No moments survive from a start with parallel spins.", "The band gap is indirect, from a point near k = (0.5, 0.2, 0) to the zone-boundary point k = (0.5, 0, 0). At their nearest, the two edges' k-points lie 0.24 Å⁻¹ apart. The least direct gap lies at the zone-boundary point k = (0.5, 0, 0). Here k is in the reciprocal axes of the conventional cell.", "Without spin–orbit coupling, a wide gap in r²SCAN of an oxide of Bi is typically within about 10% of the measured edge of absorption."]}, "run_times": {"relaxation_and_ground_state": ["The learned potential PET-MAD, first guess at the structure, which DFT may not use (38 atoms): 18 s on 4 vCPUs (AMD EPYC).", "r²SCAN single point, 2 runs (38 atoms): 22 s (24 k-points, spin-polarised) and 26 s (84 k-points) on 16 vCPUs (AMD EPYC).", "r²SCAN single point (38 atoms, 12 k-points): 25 s on 4 vCPUs (AMD EPYC).", "r²SCAN relaxation (38 atoms, 24 k-points, 11 steps): 41 s on 16 vCPUs (AMD EPYC).", "r²SCAN single point with band energies, 2 runs (38 atoms, 24 k-points): 19 s (bands at 14 k-points) and 40 s (bands at 59 k-points) on 16 vCPUs (AMD EPYC).", "r²SCAN+SOC single point with band energies (38 atoms, 12 k-points, bands at 15 k-points): 46 s on 16 vCPUs (AMD EPYC).", "Together these used 55 vCPU-minutes."]}}